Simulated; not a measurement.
{"formula": "CrRh2Au", "space_group": "P4/mmm", "property": "magnetocrystalline anisotropy and orbital moments", "method": {"name": "r²SCAN with spin–orbit coupling, in the projected form, by second variation, summed by tetrahedra", "program": "dft", "known_error": "On 20 ferromagnetic metals in our tests, given their measured structures and orders, it had the measured easy direction for 16 and the anisotropy constant within a factor of two for 10, but another order can reverse its sign. r²SCAN has no unique form for spins that can tilt. On 60 random magnets with small cells, in the DFT code but with smearing, older PAW data and coarser k-meshes, the spin–orbit part in its multicollinear form, which we trust less, differed from the projected form's by a median of 21%, and had the other sign for 6. In the projected form, second variation came within 10% of self-consistent runs for 56 of the 58 of those that had both."}, "notes": ["In the calculated order, spins are opposed in all of the Cr–Cr pairs at 2.73 Å and in none at 3.86 Å. The real crystal's pattern can be another.", "The anisotropy is for 0 K, and includes the dipolar energy. We haven't tested the orbital moments against measurements.", "The remaining notes are on the crystal's structure and ground state.", "r²SCAN puts the magnetic metals Cr, Fe and Co too low in energy beside many of their compounds, so one that has been made can seem unstable, most of all where that element is among its competing phases.", "r²SCAN can give a metal moments that are too large, or that the real one lacks, and can choose the wrong order."], "caution": "Some of these results are doubtful; see the notes after them.", "values": {"anisotropy_constant_MJ_per_m3": -0.4, "anisotropy_energy_meV_per_magnetic_atom": -0.15, "easy_plane_at_right_angles_to": "c", "direction_is_clear_of_the_k_point_error": true, "orbital_moments_μB": {"spins along c": {"Cr": 0.001}, "spins along a": {"Cr": 0.024}}}, "structure": {"cell": {"a": 2.729, "c": 7.79}, "sites": [["Cr", "1a", 0, 0, 0], ["Rh", "2h", 0.5, 0.5, 0.2247], ["Au", "1b", 0, 0, 0.5]], "relaxed_in": "r²SCAN", "starting_structure": "a calculated one from the Alexandria database"}, "ground_state": {"method": "r²SCAN", "program": "dft", "energy_above_hull_meV_per_atom": 82, "magnetic_order": "antiferromagnetic"}, "notes_on_the_results": {"notes": ["Spin–orbit coupling is added to the collinear state by second variation. In r²SCAN the spin moments within atomic spheres are Cr ±2.58 μB.", "The spins lie in the plane at right angles to c. Along c they cost 0.145 meV per magnetic atom more, so K = −0.40 MJ/m³, to within about 0.04 from the k-points and how they are summed.", "In meV per magnetic atom, the energy along a less that along c is made of −0.162 from spin–orbit coupling in second variation with smearing, −0.023 from removing the smearing and +0.040 from the dipolar fields between the atoms (without a sample's shape). Half the change in each element's spin–orbit energy is Cr +0.174, Rh −0.871, Au +0.495. That splits what two elements cause together equally between them, and would add up to the first part if second order were exact.", "Orbital moments are means over a site's atoms, projected on orthogonalised (Löwdin) atomic orbitals, in second variation, and positive where parallel to the atom's spin.", "The elements' parts nearly cancel, so second variation may be far off a self-consistent result.", "The dipolar part is summed over the spin density of the run without spin–orbit coupling. It leaves out each atom's field on itself, taking an atom to be all the points that lie nearest to it. With touching spheres as the atoms, it would be +0.041 meV per magnetic atom, in place of +0.040.", "In its projected form, r²SCAN sees the spin density only along the direction that is being tested, so a tilt of the spins away from that direction has no exchange field.", "The finest k-mesh has 4,096 points. The directions' energies are summed on it by tetrahedra, which have no smearing but converge more slowly with the k-mesh. The density, the spin and orbital moments and the elements' shares have a Gaussian smearing of 0.1 eV. The PAW data and the cutoff, of 528 eV, are the defaults of the DFT code."]}, "run_times": {"this_property": ["r²SCAN single point (8 atoms, 512 k-points, spin-polarised): 17 s on 4 vCPUs (Intel Xeon).", "NumPy and SciPy, dipolar sum over the spin density: 3 s on 4 vCPUs (Intel Xeon).", "r²SCAN single point with force-theorem magnetic anisotropy, continued from the converged state, 2 runs (8 atoms, 512 k-points, spin-polarised): 54 s and 3.1 min (4,096-point k-mesh for the non-self-consistent bands) on 4 vCPUs (Intel Xeon).", "Together these used 18 vCPU-minutes."]}}